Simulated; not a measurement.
{"formula": "Al8SbAs7", "space_group": "F-43m", "property": "a dopant's or impurity's charge states, levels and formation energy", "of": {"defect": "Cl on As's site", "site": ["As", "24g", 0.5005, 0.25, 0.25]}, "series": ["Guests on As's site in Al8SbAs7 (F-43m)", "Cl on As's site in different crystals"], "results": {"r²SCAN": {"method": {"name": "r²SCAN supercell at one k-point, searched from several starting structures in PBEsol, corrected for its size, and set against HSE06's band edges, with the energies of the states that are stable or nearly so from a larger supercell of 128 atoms at four k-points", "program": "VASP 6.6.1 for the supercells and the alignment of the band edges, and our DFT code for the host's permittivities, gap in HSE06 and competing phases, with our own scripts for the search, the relaxations and the size correction", "known_error": "As it's run here, against 16 measured levels of s and p elements on a site (12 in Si or Ge), this method was 0.09 eV off on average, or 7% of the gap (34% at worst), where guessing mid-gap is 31% off. That passed our mark. It gave no value for 2 more. The tests of the method as it's run here weren't blind: the calculation, and our rules for which values count, were refined after results on those cases had been seen, though nothing was fitted to them. Formation energies were checked only for 8 interstitial 3d metals in Si, and were 0.43 eV (16%) from measured ones on average, and mostly too low.", "formation_energies": "They are VASP's, all lowered by 0.07 eV, which is our DFT code's difference from it on single points at a charge of +2, each with its own elements. That is because VASP's PAW files here are lighter."}, "values": {"host_band_gap_in_HSE06_eV": 1.65, "stable_charges": [2, 0], "transition_levels": [{"charges": "+2/0", "above_valence_band_eV": 0.94, "below_conduction_band_eV": 0.71}], "formation_energy_with_fermi_level_at_valence_band_top_eV": {"+2": 0.28, "+1": 1.62, "0": 2.17, "-1": 4.33, "-2": 6.34}, "formation_energy_with_fermi_level_in_mid_gap_eV": 1.94, "growth_for_these_energies": {"favours_the_defect": "most", "chemical_potentials_from_elements_at_0_K_eV": {"Cl": -2.37, "As": -1.25}, "in_equilibrium_with": ["the phases into which the crystal would decompose, in its place", "elemental Al", "solid AlAs from the Materials Project", "solid AlCl₃ from the Materials Project"]}}, "bader_charges": {"method": "Bader's partition of r²SCAN's density in our DFT code, on VASP's structures and spins, in units of e. They are usually much smaller than formal charges.", "by_the_cell's_charge": {"+2": {"guest": -0.92, "atom_that_it_replaces": -2.09, "nearest_neighbours": [{"element": "Al", "count": 2, "mean_charge": 2.1, "in_the_perfect_crystal": 2.07}]}, "0": {"guest": -0.95, "atom_that_it_replaces": -2.09, "nearest_neighbours": [{"element": "Al", "count": 2, "mean_charge": 2.12, "in_the_perfect_crystal": 2.09}]}}}, "second_code": {"method": "Our DFT code repeated the stable states in r²SCAN as single points on VASP's structures and spins, with its own PAW files and its own energies of the elements. It then searched each for a lower electronic state, with the spin free and the atoms held. The structures, the band edges, any change in a larger supercell and any hydrogen-like estimate are taken from the first calculation, so those aren't checked.", "levels_above_valence_band": {"(+2/0)": {"VASP_eV": 0.94, "dft_eV": 0.96, "difference_as_percent_of_the_gap": 1.3}}, "formation_energy_from_the_elements_in_mid_gap": {"VASP_eV": 0.88, "dft_eV": 0.81, "difference_as_percent": -7.7}, "search_by_charge": {"+2": "It found no state more than 0.05 eV lower.", "0": "It found no state more than 0.05 eV lower."}}}, "HSE06": {"method": {"name": "HSE06 supercell at one k-point, with the atoms relaxed from where r²SCAN left them after a search in PBEsol, and corrected for its size, with r²SCAN's changes of energy in a larger supercell of 128 atoms at four k-points", "program": "Our DFT code, after the semilocal runs in VASP 6.6.1, with our own scripts for the search, the relaxations and the size correction", "known_error": "As it's run here, against 18 measured levels of s and p elements on a site (13 in Si or Ge), this method was 0.08 eV off on average, or 9% of the gap (36% at worst), and mostly too high, where guessing mid-gap is 32% off. That passed our mark. The tests of the method as it's run here weren't blind: the calculation, and our rules for which values count, were refined after results on those cases had been seen, though nothing was fitted to them."}, "values": {"host_band_gap_eV": 1.66, "stable_charges": [2, 0], "transition_levels": [{"charges": "+2/0", "above_valence_band_eV": 0.92, "below_conduction_band_eV": 0.75}]}}, "DD-RSH-CAM": {"method": {"name": "DD-RSH-CAM supercell at one k-point, with the atoms relaxed from where r²SCAN left them after a search in PBEsol, and corrected for its size, with r²SCAN's changes of energy in a larger supercell of 128 atoms at four k-points", "program": "Our DFT code, after the semilocal runs in VASP 6.6.1, with our own scripts for the search, the relaxations and the size correction", "known_error": "As it's run here, against 16 measured levels of s and p elements on a site (13 in Si or Ge), this method was 0.10 eV off on average, or 10% of the gap (42% at worst), and mostly too high, where guessing mid-gap is 31% off. That passed our mark. It gave no value for 2 more. The tests of the method as it's run here weren't blind: the calculation, and our rules for which values count, were refined after results on those cases had been seen, though nothing was fitted to them."}, "values": {"host_band_gap_eV": 1.78, "stable_charges": [2, 0], "transition_levels": [{"charges": "+2/0", "above_valence_band_eV": 0.96, "below_conduction_band_eV": 0.82}]}}}, "agreement": "The functionals r²SCAN, HSE06 and DD-RSH-CAM agree that this defect can turn positive (a donor level), and that it is stable at a charge of +2 and 0. A level counts here however deep it is, and needn't dope the crystal. The one level that can be compared is (+2/0): r²SCAN, HSE06 and DD-RSH-CAM put it 57%, 55% and 54% of the way up their gaps, and differ by 3% of the gap. These results aren't independent: the hybrids start from r²SCAN's structures and spins, or from each other's, and try no other charge, and r²SCAN takes HSE06's band edges.", "formation_energy_from_the_elements_in_mid_gap": {"about": "The guest comes from its element at 0 K, and any atom that it replaces returns to its own, so no compound limits their chemical potentials. The Fermi level is in the middle of HSE06's gap, and each method has its own lowest charge there. The elements have r²SCAN's structures and magnetic orders in each method, but for weak moments and moves worth under 0.05 eV, and any change that r²SCAN found in a larger supercell is added in each. Unless it's noted otherwise, the r²SCAN and rev-vdW-DF2 values are VASP's, shifted by our DFT code's difference from it on single points in r²SCAN. The HSE06 value comes from the same code and supercells as its levels, with no dispersion forces. The rev-vdW-DF2 value comes from single points in VASP on r²SCAN's structures and spins, at each charge within 0.5 eV of the lowest in r²SCAN. HSE06's and rev-vdW-DF2's formation energies haven't been checked against measurements. The charge in mid-gap is +2 in r²SCAN, +2 in HSE06, 0 in rev-vdW-DF2.", "r²SCAN": {"program": "VASP, shifted towards our DFT code", "charge": 2, "energy_eV": 0.81}, "HSE06": {"program": "our DFT code", "charge": 2, "energy_eV": 1.0, "by_charge_with_fermi_level_at_valence_band_top_eV": {"+2": -0.66, "0": 1.17}}, "rev-vdW-DF2": {"program": "VASP, shifted towards our DFT code", "charge": 0, "energy_eV": 0.57}, "agreement": {"on_the_sign": "they agree", "spread_eV": 0.43, "spread_as_percent_of_the_mean_size": 54}}, "explaining_quantities": {"about": "These are for the first supercell, and the charges that came out stable, except those whose energy is only an estimate. Each functional relaxes from the last one's structure, and stops once it's predicted to gain under 8 meV more (16 in r²SCAN, after its first step), so distances may be a few hundredths of an Å off its own minimum, or still the last one's. One k-point can split bonds that should be equal, by as much as 6% for a soft centre in a narrow gap, and so a splitting of that size doesn't show a real distortion. A guest's move off its site may be false too. Orbitals are Kohn–Sham ones at the supercell's one k-point, which misses the band edges, and count from that functional's own valence-band top with no correction for the cell's charge, so they aren't transition levels. The nearest atoms needn't all be bonded.", "host_band_edges_on_r²SCAN's_structure_with_the_mean_potentials_aligned": {"r²SCAN": {"valence_band_top_eV": 0.0, "conduction_band_bottom_eV": 1.37}, "HSE06": {"valence_band_top_eV": -0.25, "conduction_band_bottom_eV": 1.4}}, "host_static_permittivity_in_r²SCAN_principal_values": [10.5, 10.5, 10.5], "r²SCAN": {"moments_and_shares": "within VASP's atomic spheres", "nearest_atoms_of_the_replaced_atom_Å": {"Al": [2.46, 2.46, 2.48, 2.48]}, "by_charge": {"+2": {"nearest_atoms_Å": {"Al": [2.44, 2.46, 3.13, 3.13]}, "guest_off_its_site_Å": 0.29, "largest_move_of_a_host_atom_Å": 0.47, "the_cell's_moment_μB": 0, "highest_filled_orbital": {"eV": -0.26, "percent_on_the_guest": 0}, "lowest_empty_orbital": {"eV": 1.5, "percent_on_the_guest": 7}}, "0": {"nearest_atoms_Å": {"Al": [2.36, 2.37, 3.07, 3.09]}, "guest_off_its_site_Å": 0.98, "largest_move_of_a_host_atom_Å": 0.65, "the_cell's_moment_μB": 0, "highest_filled_orbital": {"eV": 0.08, "percent_on_the_guest": 6}, "lowest_empty_orbital": {"eV": 1.82, "percent_on_the_guest": 4}}}}, "HSE06": {"moments_and_shares": "Hirshfeld's and Voronoi's, in our DFT code", "nearest_atoms_of_the_replaced_atom_Å": {"Al": [2.46, 2.46, 2.49, 2.49]}, "by_charge": {"+2": {"nearest_atoms_Å": {"Al": [2.44, 2.46, 3.14, 3.14]}, "guest_off_its_site_Å": 0.29, "largest_move_of_a_host_atom_Å": 0.48, "the_cell's_moment_μB": 0, "highest_filled_orbital": {"eV": -0.28, "percent_on_the_guest": 0}, "lowest_empty_orbital": {"eV": 1.82, "percent_on_the_guest": 5}}, "0": {"nearest_atoms_Å": {"Al": [2.36, 2.36, 3.07, 3.09]}, "guest_off_its_site_Å": 1.0, "largest_move_of_a_host_atom_Å": 0.66, "the_cell's_moment_μB": 0, "highest_filled_orbital": {"eV": 0.05, "percent_on_the_guest": 4}, "lowest_empty_orbital": {"eV": 2.13, "percent_on_the_guest": 3}}}}, "DD-RSH-CAM": {"moments_and_shares": "Hirshfeld's and Voronoi's, in our DFT code", "nearest_atoms_of_the_replaced_atom_Å": {"Al": [2.46, 2.46, 2.49, 2.49]}, "by_charge": {"+2": {"nearest_atoms_Å": {"Al": [2.43, 2.45, 3.13, 3.13]}, "guest_off_its_site_Å": 0.29, "largest_move_of_a_host_atom_Å": 0.47, "the_cell's_moment_μB": 0, "highest_filled_orbital": {"eV": -0.29, "percent_on_the_guest": 0}, "lowest_empty_orbital": {"eV": 1.92, "percent_on_the_guest": 5}}, "0": {"nearest_atoms_Å": {"Al": [2.35, 2.36, 3.07, 3.09]}, "guest_off_its_site_Å": 0.99, "largest_move_of_a_host_atom_Å": 0.66, "the_cell's_moment_μB": 0, "highest_filled_orbital": {"eV": 0.05, "percent_on_the_guest": 4}, "lowest_empty_orbital": {"eV": 2.24, "percent_on_the_guest": 3}}}}}, "structure": {"host": {"relaxed_in": "r²SCAN", "relaxed_by": "our DFT code", "cell": {"a": 11.485}, "sites": [["Al", "16e", 0.13, 0.13, 0.13], ["Al", "16e", 0.6246, 0.6246, 0.6246], ["Sb", "4a", 0, 0, 0], ["As", "4b", 0.5, 0.5, 0.5], ["As", "24g", 0.5005, 0.25, 0.25]], "starting_structure": "an ordered model of a disordered alloy, made by putting other elements into a structure from the Materials Project or the Crystallography Open Database and relaxing it with the learned potential PET-OMat"}, "defect_in_r²SCAN": {"supercell_vectors_Å": [[0.0, 11.485, 0.0], [-11.485, 0.0, 0.0], [0.0, 0.0, 11.485]], "the_16_nearest_atoms_from_the_guest_by_charge_Å": {"+2": [["Al", -1.35, -1.44, 1.44], ["Al", -1.35, 1.46, -1.45], ["Al", 1.99, -1.69, -1.72], ["Al", 1.99, 1.72, 1.7], ["As", -2.61, -2.88, -0.04], ["As", -2.61, 0.04, 2.88], ["As", -2.61, -0.02, -2.89], ["As", -2.61, 2.9, 0.02], ["Sb", 0.29, -2.83, 2.84], ["Sb", 0.3, 2.85, -2.85], ["As", 0.26, -2.89, -2.91], ["As", 0.26, 2.91, 2.89], ["As", 3.18, -2.88, 0.02], ["As", 3.18, -0.01, 2.88], ["As", 3.19, 0.05, -2.9], ["As", 3.19, 2.91, -0.04]], "0": [["Al", 0.79, 1.6, 1.55], ["Al", 0.79, -1.56, -1.6], ["Al", -2.75, -0.97, 0.97], ["Al", -2.76, 0.98, -0.98], ["As", 1.99, -0.01, 2.92], ["As", 1.99, -2.93, 0.0], ["As", 1.99, 2.96, -0.05], ["As", 1.99, 0.05, -2.97], ["Sb", -1.14, -2.61, 2.61], ["Sb", -1.16, 2.62, -2.63], ["Al", 3.39, -1.43, 1.43], ["Al", 3.4, 1.47, -1.47], ["As", -0.96, 2.84, 2.81], ["As", -0.96, -2.81, -2.84], ["Al", 0.43, -1.37, 4.28], ["Al", 0.43, -4.28, 1.36]]}}}, "notes": {"on all the methods": ["Charges from +2 to −2 were calculated, in a supercell of 64 atoms whose images lie 11.5 Å apart. There, at one mean-value k-point, away from Γ, VASP relaxed 70 defect structures with PBEsol, and then, with r²SCAN, the best at each charge that the defect held. A relaxation stops, often at its first step in the second functional, once it is predicted to gain under 4 meV more in the first or 8 meV in the second (16 after its first step), and that gain is counted. One that runs out of steps may have up to 50 meV left. The size correction (after Kumagai and Oba) uses a static permittivity of 10.5. Of the structures in PBEsol, 20 began from random distortions on the reported site, at charges of +2, +1 and 0. Where PBEsol left other forms near the best there, the lowest few were relaxed in r²SCAN too. Last, nine in PBEsol began from the best structure of a nearby charge. That stage found no clearly lower state that is counted. Since the first supercell's size can decide between close structures, one more of them, at a charge of +2, was relaxed in r²SCAN in a larger one too. No clearly lower state came of that. Each of two sites of As had its own search through the charges. The numbers here are for the site As2, on which the defect costs least in r²SCAN, to within 0.05 eV, at a charge of 0.", "The levels on the other site are only for information, and are from r²SCAN's energies in the first supercell, counted from HSE06's valence-band top. On As1 it costs 0.28 eV more in mid-gap, and has (+2/+1) at 1.28 eV; (+1/0) at 1.33 eV.", "Only the nearest neighbours are listed, so longer bonds may be left out.", "An element's sites are numbered in the order in which the structure lists them.", "Every value leaves out spin–orbit coupling, which in r²SCAN narrows the host's gap by 0.13 eV (9%).", "The host was relaxed with its symmetry kept. On a coarser k-mesh that both codes took, VASP's gap with the supercell's PAW files differs from our DFT code's in HSE06 by +0.020 eV (+1.2%), and in DD-RSH-CAM by +0.085 eV (+4.8%). The conduction-band bottom is set by our DFT code's gap, so depths below it from VASP's cells would change by as much against VASP's own.", "DD-RSH-CAM's share of exact exchange comes from the electronic permittivity in r²SCAN, and wasn't made self-consistent. Fitted to the screening in the random-phase approximation on r²SCAN's bands, its inverse range is 1.18 Å⁻¹.", "The search can still miss a lower structure. In 91 settled defects of a random sample, twelve further random starting structures at each charge that they held lowered the least energy at some Fermi level by over 0.1 eV in 11, in r²SCAN's first supercell. The median of those falls was 0.4 eV (17% of the gap), and the largest 1.9 eV. Counting unstable charges too, 27 of 424 states fell by over 0.1 eV. This record's values include no such further random structures.", "To scale any error here, 0.1 eV is 6% of this crystal's gap in HSE06. The tests and other runs of ours that the methods' notes cite mostly used earlier builds of the programs."], "on r²SCAN": ["Aligned by the mean electrostatic potential, HSE06's valence-band top lies 0.25 eV below r²SCAN's, and its conduction-band bottom 0.03 eV above r²SCAN's, whose gap is 1.37 eV with the supercell's settings. Unless it is said below, a deep level stays put while those edges move, so its depth changes by that edge's shift.", "With r²SCAN, VASP also relaxed the states that are stable or nearly so in a larger supercell, of 128 atoms whose images lie 16.2 Å apart, and corrected them likewise. That changed their energies by +0.04 eV at +2, +0.03 eV at +1 and −0.07 eV at 0. In that cell they and the perfect crystal were last relaxed with four k-points in place of one, which by itself changed their energies by up to 0.01 eV, except that a state with a trapped or a widely spread carrier kept one, and takes that change from a state without it. The results include those changes, while the structures and the relaxation that follows a capture are the first cell's. Any other charge takes the change of the nearest one that was repeated. Counting from the valence-band top, the first cell alone gave (+2/0) at 1.00 eV.", "The level (+2/0) takes more than one electron at once (negative U), and there the charge +1 lies 0.39 eV higher.", "At a charge of +2, it has 2 Al at 2.45 Å, where As had 4 Al at 2.46 to 2.49 Å (of which 2 Al are now 3.13 Å away), and lies 0.3 Å off the site. At a charge of 0, it has 2 Al at 2.36 Å, where As had 4 Al at 2.46 to 2.49 Å (of which 2 Al are now 3.08 Å away), and lies 1.0 Å off the site.", "These energies put the crystal 20 meV per atom above its competing phases of other formulas, which is within the functional's error, so it is taken as level with them, which narrows the chemical potentials' range or fixes them.", "The following capture's numbers are only for information, and aren't settled, since a carrier has a wide orbital, which so small a cell confines. At a charge of +1 the defect can capture an electron from the conduction-band bottom, which frees 1.10 eV. The atoms then move, by 11.6 amu^½ Å in mass-weighted distance. Any error in HSE06's gap passes into these energies. This capture is at the level (+1/0), 0.55 eV above the valence-band top and 1.10 eV below the conduction-band bottom. That isn't among the levels above, since the state at a charge of +1 misses being stable by 0.39 eV where it comes nearest. In that state, with one unpaired electron and 41% of the atoms' spin on two Al, it has 2 Al at 2.42 Å, where As had 4 Al at 2.46 to 2.49 Å (of which 2 Al are now 3.15 Å away), and lies 0.4 Å off the site.", "Cl₂ is taken as no richer than at 1000 K and 1 bar, and all else is at 0 K.", "At a charge of −1, where it isn't stable, the last carriers may be the band's own, which only so small a cell holds near the defect.", "The chemical potentials rest on energies at 0 K in r²SCAN, by our DFT code, of the elements, the host and any competing phases, each relaxed within its symmetry and searched for lower magnetic states in small cells. Those phases were picked from lists of known and predicted crystals by earlier calculations and learned potentials' estimates, so one may have been missed. Unmeasured cells that seem to be only the host with a little of the guest weren't counted."], "on HSE06": ["Our DFT code then relaxed the perfect cell and five of the defect's structures in HSE06, on the same lattice. The perfect cell's atoms moved by up to 0.01 Å, which gained 0.00 eV, and the defect's structures were given the same moves beforehand. The valence-band top and the gap of 1.66 eV are HSE06's by our DFT code for the crystal's own cell, whose atoms were relaxed likewise, but on a k-mesh and with its symmetry kept. That widened the gap by 0.01 eV.", "At each structure's end our DFT code searched for a lower electronic state, with the net spin free. The atoms were held in that search, so it can miss a state that is lower only once they have moved. For the states that count it found none more than 0.03 eV lower.", "With r²SCAN, VASP also relaxed the states that are stable or nearly so in a larger supercell, of 128 atoms whose images lie 16.2 Å apart, and corrected them likewise. That changed their energies by +0.04 eV at +2, +0.03 eV at +1 and −0.07 eV at 0. In that cell they and the perfect crystal were last relaxed with four k-points in place of one, which by itself changed their energies by up to 0.01 eV, except that a state with a trapped or a widely spread carrier kept one, and takes that change from a state without it. HSE06 wasn't run in that cell, and its energies at those charges are given the same changes. Any other charge takes the change of the nearest one that was repeated.", "As the Fermi level rises through the gap, the defect's charge goes from +2 to 0. (+2/0) lies 0.92 eV above the valence-band top and 0.75 eV below the conduction-band bottom. It takes more than one electron at once (negative U), and there the charge +1 lies 0.40 eV higher. No negative state was found to be stable in the gap (though the crossing (0/−1) lies only 0.45 eV inside the conduction band).", "Counting from the valence-band top, the study from r²SCAN's energies, in HSE06's gap of 1.65 eV on r²SCAN's structure, has (+2/0) at 0.94 eV.", "At a charge of +2, it has 2 Al at 2.45 Å, where As had 4 Al at 2.46 to 2.49 Å (of which 2 Al are now 3.14 Å away), and lies 0.3 Å off the site. At a charge of 0, it has 2 Al at 2.36 Å, where As had 4 Al at 2.46 to 2.49 Å (of which 2 Al are now 3.08 Å away), and lies 1.0 Å off the site.", "The defect's own relaxation in HSE06 gained 0.01 eV at +2, 0.02 eV at +1, 0.01 eV at 0, 0.01 eV at −1 and 0.02 eV at −2.", "The following capture's numbers are only for information, and aren't settled, since one of its two states isn't counted as stable. At a charge of +1 the defect can capture an electron from the conduction-band bottom, which frees 1.14 eV. The atoms then move, by 11.7 amu^½ Å in mass-weighted distance, and give 1.14 eV to phonons, so the emission peaks at 0.00 eV. Of that relaxation, 0.03 eV is the correction for the cell's size, mostly for the ions' polarisation beyond it. The motion and its forces are only those within the cell. Any error in HSE06's gap passes into these energies. So this capture's relaxation probably includes a step from one well to another, which one pair of parabolas doesn't describe, and no phonon energy, Huang–Rhys factor, barrier or width is given. This capture is at the level (+1/0), 0.52 eV above the valence-band top and 1.14 eV below the conduction-band bottom. That isn't among the levels above, since the state at a charge of +1 misses being stable by 0.40 eV where it comes nearest. In that state, with one unpaired electron, it has 2 Al at 2.41 Å, where As had 4 Al at 2.46 to 2.49 Å (of which 2 Al are now 3.17 Å away), and lies 0.4 Å off the site."], "on DD-RSH-CAM": ["Our DFT code then relaxed the perfect cell and five of the defect's structures in DD-RSH-CAM, on the same lattice. The perfect cell's atoms moved by up to 0.01 Å, which gained 0.00 eV, and the defect's structures were given the same moves beforehand. The valence-band top and the gap of 1.78 eV are DD-RSH-CAM's by our DFT code for the crystal's own cell, whose atoms were relaxed likewise, but on a k-mesh and with its symmetry kept. That hardly changed the gap. DD-RSH-CAM's share of exact exchange falls from 100% at short range to 12% at long range, which is the inverse of the crystal's electronic permittivity, and is half way between at 0.4 Å.", "At each structure's end our DFT code searched for a lower electronic state, with the net spin free. The atoms were held in that search, so it can miss a state that is lower only once they have moved. For the states that count it found none more than 0.03 eV lower.", "With r²SCAN, VASP also relaxed the states that are stable or nearly so in a larger supercell, of 128 atoms whose images lie 16.2 Å apart, and corrected them likewise. That changed their energies by +0.04 eV at +2, +0.03 eV at +1 and −0.07 eV at 0. In that cell they and the perfect crystal were last relaxed with four k-points in place of one, which by itself changed their energies by up to 0.01 eV, except that a state with a trapped or a widely spread carrier kept one, and takes that change from a state without it. DD-RSH-CAM wasn't run in that cell, and its energies at those charges are given the same changes. Any other charge takes the change of the nearest one that was repeated.", "As the Fermi level rises through the gap, the defect's charge goes from +2 to 0. (+2/0) lies 0.96 eV above the valence-band top and 0.82 eV below the conduction-band bottom. It takes more than one electron at once (negative U), and there the charge +1 lies 0.37 eV higher. No negative state was found to be stable in the gap (though the crossing (0/−1) lies only 0.35 eV inside the conduction band).", "Counting from the valence-band top, the study from r²SCAN's energies, in HSE06's gap of 1.7 eV, has (+2/0) at 0.94 eV. That puts (+2/0) 0.71 eV below HSE06's conduction-band bottom.", "At a charge of +2, it has 2 Al at 2.44 Å, where As had 4 Al at 2.46 to 2.49 Å (of which 2 Al are now 3.13 Å away), and lies 0.3 Å off the site. At a charge of 0, it has 2 Al at 2.35 Å, where As had 4 Al at 2.46 to 2.49 Å (of which 2 Al are now 3.08 Å away), and lies 1.0 Å off the site.", "At a charge of −2 it can rearrange, but the best such structure that was found misses being stable by 0.66 eV where it comes nearest: it has 1 Al at 2.18 Å, where As had 4 Al at 2.46 to 2.49 Å (of which 3 Al are now 2.93 to 3.57 Å away), and lies 1.0 Å off the site, and one Al atom has moved 1.4 Å away from the defect's site.", "The defect's own relaxation in DD-RSH-CAM gained 0.02 eV at +2, 0.02 eV at +1, 0.01 eV at 0, 0.01 eV at −1 and 0.02 eV at −2.", "The following capture's numbers are only for information, and aren't settled, since one of its two states isn't counted as stable. At a charge of +1 the defect can capture an electron from the conduction-band bottom, which frees 1.19 eV. The atoms then move, by 11.6 amu^½ Å in mass-weighted distance, and give 1.08 eV to phonons, so the emission peaks at 0.11 eV. Of that relaxation, 0.03 eV is the correction for the cell's size, mostly for the ions' polarisation beyond it. The motion and its forces are only those within the cell. Any error in DD-RSH-CAM's gap passes into these energies. So this capture's relaxation probably includes a step from one well to another, which one pair of parabolas doesn't describe, and no phonon energy, Huang–Rhys factor, barrier or width is given. This capture is at the level (+1/0), 0.59 eV above the valence-band top and 1.19 eV below the conduction-band bottom. That isn't among the levels above, since the state at a charge of +1 misses being stable by 0.37 eV where it comes nearest. In that state, with one unpaired electron, it has 2 Al at 2.40 Å, where As had 4 Al at 2.46 to 2.49 Å (of which 2 Al are now 3.16 Å away), and lies 0.4 Å off the site."]}, "run_times": ["HSE06 single point, with a search for lower states, in our DFT code, 2 runs (64 atoms): 111 to 432 s each on 8 vCPUs (AMD EPYC, Intel Xeon).", "HSE06 relaxation, with a search for lower states, in our DFT code, 6 runs (64 atoms): 186 to 488 s each on 8 vCPUs (AMD EPYC, Intel Xeon).", "HSE06 band edges of the host in our DFT code, 2 runs (16 atoms): 21 to 51 s each on 16 vCPUs (AMD EPYC, Intel Xeon).", "HSE06 relaxation of the host's own cell in our DFT code (16 atoms): 30 s on 8 vCPUs (AMD EPYC).", "DD-RSH-CAM single point, with a search for lower states, in our DFT code, 2 runs (64 atoms): 386 to 481 s each on 8 vCPUs (Intel Xeon).", "DD-RSH-CAM relaxation, with a search for lower states, in our DFT code, 6 runs (64 atoms): 284 to 1,624 s each on 8 vCPUs (AMD EPYC, Intel Xeon).", "DD-RSH-CAM band edges of the host in our DFT code (16 atoms): 75 s on 16 vCPUs (Intel Xeon).", "DD-RSH-CAM relaxation of the host's own cell in our DFT code (16 atoms): 45 s on 8 vCPUs (AMD EPYC).", "HSE06 single point of a reference in our DFT code, 2 runs (2 atoms): 5 to 54 s each on 8 vCPUs (AMD EPYC).", "r²SCAN single point, with a search for lower states, in our DFT code, 3 runs (64 atoms): 44 to 104 s each on 8 vCPUs (AMD EPYC, Intel Xeon).", "r²SCAN single point of a reference in our DFT code, 2 runs (2 atoms): 3 to 5 s each on 8 vCPUs (AMD EPYC)."]}